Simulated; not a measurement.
{"formula": "LiAlTe2", "space_group": "I-42d", "property": "point defect", "of": {"defect": "interstitial Te"}, "method": {"name": "r²SCAN+rVV10 supercell at one k-point, searched from several starting structures in PBEsol, corrected for its size, and set against HSE06's band edges", "program": "VASP 6.6.1, with our DFT code for the band edges and the permittivity, and pydefect 0.10.1 for the correction"}, "notes": ["Charges from +4 to −2 were calculated, in a supercell of 48 atoms whose images lie 11.6 Å apart. There, at one mean-value k-point, away from Γ, VASP relaxed 23 defect structures with PBEsol, and then, with r²SCAN+rVV10, the best at each charge that the defect held. A relaxation stops, often at its first step in the second functional, once it is predicted to gain under 4 meV more in the first or 8 meV in the second, and that gain is counted. One that runs out of steps may have up to 50 meV left. The size correction (after Kumagai and Oba) uses a static permittivity of 7.4 to 8.0 by axis.", "Each charge's spin was chosen at a k-point that splits degenerate levels, and in PBEsol unless another came close there, so a higher one may be the true one. Only its likeliest places were calculated, so a lower one may have been missed. Only the nearest neighbours are listed, so longer bonds may be left out.", "The remaining notes are on the crystal's structure and ground state.", "The gap in r²SCAN+rVV10 is typically 20 to 30% too narrow, by our tests.", "With spin–orbit coupling a gap in r²SCAN+rVV10 is usually too narrow, so it needn't be nearer the real one than the gap without."], "caution": "Some of these results are doubtful; see the notes after them.", "structure": {"cell": {"a": 6.35, "c": 11.766}, "sites": [["Li", "4a", 0, 0, 0], ["Al", "4b", 0, 0, 0.5], ["Te", "8d", 0.2669, 0.25, 0.125]], "relaxed_in": "r²SCAN+rVV10", "starting_structure": "a measured one from the Crystallography Open Database"}, "values": {"stable_charges": null, "transition_levels": null, "formation_energy_with_fermi_level_at_valence_band_top_eV": null, "formation_energy_with_fermi_level_in_mid_gap_eV": null}, "ground_state": {"method": "r²SCAN+rVV10", "program": "our DFT code", "energy_above_hull_meV_per_atom": 0, "magnetic_order": "none"}, "notes_on_the_results": {"notes": ["The band edges are HSE06's, by our DFT code, 3.1 eV apart. Aligned by the mean electrostatic potential, HSE06's valence-band top lies 0.28 eV below r²SCAN+rVV10's, and its conduction-band bottom 0.15 eV above r²SCAN+rVV10's, whose gap is 2.66 eV with the supercell's settings. These values leave out spin–orbit coupling, which narrows the ground state's gap by 0.22 eV. Unless it is said below, a deep level stays put while those edges move, so its depth changes by that edge's shift.", "The defect's levels aren't settled, since at a charge of +4 the whole cell rearranged. Started from the same rearrangement, the perfect supercell gains nothing that matters in PBEsol, so the rearrangement is the defect's own, and reaches too far for this cell.", "The study goes on without counting those runs of the defect, so none of the numbers below is settled. As the Fermi level rises through the gap, the defect's charge goes from +2 to +1, then 0, then −1, then −2. (+2/+1) lies 0.23 eV above the valence-band top and 2.85 eV below the conduction-band bottom. (+1/0) lies 0.68 eV above the valence-band top and 2.40 eV below the conduction-band bottom. (0/−1) lies 2.55 eV above the valence-band top and 0.53 eV below the conduction-band bottom. (−1/−2) lies 2.62 eV above the valence-band top and 0.46 eV below the conduction-band bottom.", "At a charge of −2, it has 2 Al at 2.61 to 2.73 Å and 2 Li at 2.64 to 2.72 Å, and one Li atom has moved 1.5 Å off its site. At a charge of −1, with one unpaired electron and 72% of the atoms' spin on two Te, it has 2 Al at 2.68 to 2.78 Å, 2 Li at 2.76 to 3.24 Å and 2 Te at 3.15 to 3.23 Å, and one Li atom has moved 2.0 Å off its site. At a charge of 0, it has 2 Li at 2.69 to 3.03 Å, 1 Al at 2.81 Å and 2 Te at 2.92 to 2.95 Å, and one Li atom has moved 1.6 Å away from it. At a charge of +1, with one unpaired electron and 59% of the atoms' spin on one Te, it has 2 Li at 2.80 to 2.95 Å and 2 Te at 2.84 to 3.02 Å, and one Li atom has moved 1.7 Å away from it. At a charge of +2, it has 3 Te at 2.75 to 3.13 Å and 2 Li at 2.77 to 2.85 Å, and one Li atom has moved 1.1 Å away from it.", "Formation energy, not settled: 1.81 eV with the Fermi level in mid-gap (0.90 eV at the valence-band top and 0.82 eV at the conduction-band bottom), under the conditions of growth that favour the defect most, with a chemical potential, counted from the element at 0 K, of 0.00 eV for Te, in equilibrium with elemental Te. Under the conditions that favour it least, it costs 1.03 eV more.", "At a charge of +1 the defect can capture an electron from the conduction-band bottom, which frees 2.40 eV. Its luminescence isn't settled, since its levels aren't, so these numbers are only for information. The atoms then move, by 11.0 amu^½ Å in mass-weighted distance, and give 0.57 eV to phonons, so the emission peaks at 1.83 eV. Of that relaxation, 0.08 eV is the correction for the cell's size, mostly for the ions' polarisation beyond it. The motion and its forces are only those within the cell. By the forces that set off that motion, the phonons' mean energy is 17 meV, and so the Huang–Rhys factor is 33. That makes the band 0.23 eV wide at half its height in the cold, and 0.41 eV at 300 K. The two states' parabolas cross 1.5 eV up, which is the classical barrier to capture without light. Any error in HSE06's gap passes into these energies.", "At a charge of +4 and −2 at least one starting structure didn't settle, or rearranged the whole cell, and is left out. That near the valence-band top, and at so high a charge, (+2/+1) may not lie in the gap at all, given the error of the correction for the cell's size.", "These further numbers aren't settled. Another state at a charge of +4 isn't counted, since the whole cell rearranged. If it is counted, then by r²SCAN+rVV10's own states, at +4, +3, +2, +1, 0, −1 and −2, the uncounted state at a charge of +4 misses being stable by 0.89 eV."], "on_the_method": {"known_error": "This sort of defect wasn't checked systematically, but donors' levels deeper than 0.1 eV were 0.4 eV from measured ones on average, and anion vacancies' 0.6 eV; formation energies were 0.5 eV off for Schottky and Frenkel pairs, nearly all in halides, and a like calculation of neutral oxygen vacancies was 0.8 eV off."}}, "run_times": {"this_property": ["Our DFT code, r²SCAN single point, 2 runs (8 atoms): 8 s (36 k-points) and 10 s (200 k-points) on 4 vCPUs (AMD EPYC).", "Our DFT code, r²SCAN single point with band energies, 2 runs (8 atoms, 36 k-points): 7 s (bands at 10 k-points) and 14 s (bands at 49 k-points) on 4 vCPUs (AMD EPYC).", "Our DFT code, HSE06 single point with band energies (8 atoms, 75 k-points, bands at 4 k-points): 49 s on 16 vCPUs (AMD EPYC).", "Our DFT code, r²SCAN single point with band energies (8 atoms, 75 k-points, bands at 4 k-points): 7 s on 4 vCPUs (AMD EPYC).", "Our DFT code, r²SCAN DFPT Γ-point phonons, permittivity and Born charges with their ground state (8 atoms, 75 k-points, further k-points of its own for the field's response): 36 s on 16 vCPUs (AMD EPYC).", "pydefect, finite-size charge corrections, 33 runs: 2 to 4 s each on 4 vCPUs, summing to 93 s.", "Its runs, timed or not, include those on the perfect crystal, and any on an element, but not those behind its hull of competing phases."]}}